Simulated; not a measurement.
{"formula": "GaN", "space_group": "F-43m", "property": "point defect", "of": {"defect": "Mg on Ga's site"}, "method": {"name": "DD-RSH-CAM supercell at one k-point, with the atoms held where r²SCAN left them after a search in PBEsol, and corrected for its size", "program": "VASP 6.6.1, with our DFT code for the band gap and the permittivities, and pydefect 0.10.1 for the correction", "known_error": "Four deep acceptors' levels were 0.4 to 1.2 eV deeper than measured."}, "notes": ["Charges from +1 to −1 were calculated, in a supercell of 54 atoms whose images lie 9.5 Å apart. There, at one mean-value k-point, away from Γ, VASP relaxed seven defect structures with PBEsol, and then, with r²SCAN, the best at each charge that the defect held. A relaxation stops, often at its first step in the second functional, once it is predicted to gain under 4 meV more in the first or 8 meV in the second, and that gain is counted. One that runs out of steps may have up to 50 meV left. The size correction (after Kumagai and Oba) uses a static permittivity of 9.9.", "Only the nearest neighbours are listed, so longer bonds may be left out.", "The remaining notes are on the crystal's structure and ground state.", "The gap in r²SCAN is typically 20 to 30% too narrow, by our tests."], "values": {"host_band_gap_eV": 3.42, "stable_charges": [0, -1], "further_charges_may_be_stable": true, "transition_levels": [{"charges": "0/-1", "above_valence_band_eV": 0.64, "below_conduction_band_eV": 2.78}]}, "measured": ["Measured on GaN (P63mc): defect level above the valence band 200 meV (for Mg, acceptor, approximate).", "Measured on GaN (P63mc): defect level above the valence band 200 meV (for Mg, acceptor).", "Measured on GaN (wurtzite, P63mc): defect level above the valence band 150 meV, or 0.15 eV (for Mg, 300 K, acceptor, typical activation energy).", "Measured on GaN (P63mc): defect level below the conduction band 0.597 eV (for Mg, trap from generic Mg-related defect, not the shallow acceptor).", "Measured on GaN (P63mc): defect level below the conduction band 3.2 eV (for Mg, acceptor, approximate).", "Measured on GaN (P63mc): defect level below the conduction band 0.355 eV (for Mg, trap from generic Mg-related defect, not the shallow acceptor)."], "structure": {"cell": {"a": 4.498}, "sites": [["Ga", "4a", 0, 0, 0], ["N", "4c", 0.25, 0.25, 0.25]], "relaxed_in": "r²SCAN", "starting_structure": "a calculated one from the Open Quantum Materials Database"}, "ground_state": {"method": "r²SCAN", "program": "our DFT code", "energy_above_hull_meV_per_atom": 7, "magnetic_order": "none"}, "repeats": [{"of": "the study of a defect in DD-RSH-CAM", "report": ["Our DFT code repeated one DD-RSH-CAM run for each charge that counts, on the structure that was picked from VASP's runs, with its own PAW files. Counting from the valence-band top, it has (0/−1) at 0.62 eV (0.64 eV). VASP's values are in brackets. The gap, the step from the supercell's k-point to the true valence-band top and the permittivity weren't repeated. Our DFT code's orbitals weren't examined, so VASP's runs decide which states count.", "VASP finds no donor level, and the states that our DFT code repeated give none."], "run_times": {"this_calculation": ["pydefect, finite-size charge corrections, 2 runs: 2 s each on 4 vCPUs (Intel Xeon).", "Our DFT code, DD-RSH-CAM single point, 3 runs (54 atoms, 1 k-point): from 95 s to 6.2 min (spin-polarised) on 16 vCPUs (AMD EPYC), summing to 9.4 min.", "Our DFT code, r²SCAN single point with band energies (2 atoms, 9×9×9 k-mesh, bands at 26 k-points): 4 s on 4 vCPUs (AMD EPYC).", "Together these used 2.5 vCPU-hours."]}}], "notes_on_the_results": {"notes": ["VASP then ran DD-RSH-CAM on two of the defect's structures and on the perfect cell, with the atoms held. Those are the states that were stable in r²SCAN or might become so, and the hybrid hasn't tested any other charge. The valence-band top is the perfect cell's highest level, moved by r²SCAN's step from its k-point to the true top, and the gap of 3.4 eV is DD-RSH-CAM's by our DFT code. DD-RSH-CAM's share of exact exchange falls from 100% at short range to 18% at long range, which is the inverse of the crystal's electronic permittivity, and is half way between at 0.3 Å.", "As the Fermi level rises through the gap, the defect's charge goes from 0 to −1. (0/−1) lies 0.64 eV above the valence-band top and 2.78 eV below the conduction-band bottom. No positive state was found to be stable in the gap (but no starting structure put a second hole into the first one's distortion).", "Counting from the valence-band top, the study from r²SCAN's energies, in HSE06's gap of 3.0 eV, has (0/−1) at 0.41 eV. That puts (0/−1) 2.60 eV below HSE06's conduction-band bottom. That study's energy at a charge of 0 isn't plain r²SCAN's, whose self-interaction tends to spread a carrier. The trapped hole's energy is taken from its orbital, as calculated in the same structure without that carrier.", "At a charge of −1, it has 4 N at 2.01 Å, where Ga had 4 N at 1.95 Å. At a charge of 0, with one unpaired electron and 55% of the atoms' spin on one N, it has 4 N at 1.99 to 2.19 Å, where Ga had 4 N at 1.95 Å.", "With self-interaction taken out, the study in r²SCAN traps a hole 0.41 eV from the valence-band top, at a charge of 0. Methods can differ by half an eV or more on such a carrier, even on one structure.", "The remaining notes are on the crystal's structure and ground state.", "The crystal lies 7 meV per atom above another structure of this formula, one from the Materials Project in space group P6_3mc."]}, "run_times": {"this_property": ["Our DFT code, r²SCAN DFPT permittivity and Born charges with their ground state (2 atoms, 9×9×9 k-mesh, 9×9×9 k-mesh for the density and further k-points of its own for the field's response): 8 s on 4 vCPUs (Intel Xeon Platinum 8488C).", "Our DFT code, RPA@r²SCAN dielectric matrix at one q-point with its ground state (2 atoms, 16 k-points, 204 empty bands, 150 eV screening cutoff): 1 s on 4 vCPUs (AMD EPYC).", "Our DFT code, DD-RSH-CAM single point (2 atoms, 7×7×7 k-mesh): 3 s on 16 vCPUs (AMD EPYC).", "Our DFT code, r²SCAN single point (2 atoms, 7×7×7 k-mesh): 3 s on 4 vCPUs (Intel Xeon 6975P-C).", "Our DFT code, HSE06 single point (2 atoms, 7×7×7 k-mesh): 2 s on 16 vCPUs (AMD EPYC).", "Our DFT code, r²SCAN single point with band energies (2 atoms, 9×9×9 k-mesh, bands at 4 k-points): 5 s on 4 vCPUs (AMD EPYC).", "Our DFT code, r²SCAN DFPT Γ-point phonons, permittivity and Born charges with their ground state (2 atoms, 9×9×9 k-mesh, 9×9×9 k-mesh for the density and further k-points of its own for the field's response): 14 s on 4 vCPUs (Intel Xeon Platinum 8124M).", "pydefect, finite-size charge corrections, 10 runs: 2 s each on 4 vCPUs (AMD EPYC), summing to 20 s.", "Its runs, timed or not, include those on the perfect crystal, and the semilocal search for the defect's structures."]}}